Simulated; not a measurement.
{"formula": "TiCo4Ga3", "space_group": "I4/mmm", "property": "magnetocrystalline anisotropy and orbital moments", "method": {"name": "r²SCAN with spin–orbit coupling, in the projected form, by second variation, summed by tetrahedra, without the spins' canting", "program": "dft", "known_error": "On 20 ferromagnetic metals in our tests, given their measured structures and orders, it had the measured easy direction for 16 and the anisotropy constant within a factor of two for 10, but another order can reverse its sign. r²SCAN has no unique form for spins that can tilt. On 60 random magnets with small cells, in the DFT code but with smearing, older PAW data and coarser k-meshes, the spin–orbit part in its multicollinear form, which we trust less, differed from the projected form's by a median of 21%, and had the other sign for 6."}, "notes": ["The anisotropy is for 0 K, and includes the dipolar energy. We haven't tested the orbital moments against measurements.", "The remaining notes are on the crystal's structure and ground state.", "r²SCAN puts the magnetic metals Cr, Fe and Co too low in energy beside many of their compounds, so one that has been made can seem unstable, most of all where that element is among its competing phases.", "r²SCAN can give a metal moments that are too large, or that the real one lacks, and can choose the wrong order."], "structure": {"cell": {"a": 4.118, "c": 11.312}, "sites": [["Ti", "2a", 0, 0, 0], ["Co", "8g", 0, 0.5, 0.1271], ["Ga", "2b", 0, 0, 0.5], ["Ga", "4e", 0, 0, 0.2494]], "relaxed_in": "r²SCAN", "starting_structure": "a calculated one from the Alexandria database"}, "values": {"anisotropy_constant_MJ_per_m3": -0.25, "anisotropy_energy_meV_per_magnetic_atom": -0.038, "easy_plane_at_right_angles_to": "c", "direction_is_clear_of_the_k_point_error": true, "orbital_moments_μB": {"spins along c": {"Co": 0.035}, "spins along a": {"Co": 0.037}}}, "ground_state": {"method": "r²SCAN", "program": "dft", "energy_above_hull_meV_per_atom": 5, "magnetic_order": "antiferromagnetic"}, "notes_on_the_results": {"notes": ["In the calculated order, spins are opposed in all of the Co–Co pairs at 2.78 Å and in all at 2.87 Å. The real crystal's pattern can be another.", "Spin–orbit coupling is added to the collinear state by second variation. In r²SCAN the spin moments within atomic spheres are Co ±0.98 μB.", "The spins lie in the plane at right angles to c. Along c they cost 0.0379 meV per magnetic atom more, so K = −0.253 MJ/m³, to within about 0.004 from the k-points and how they are summed.", "In meV per magnetic atom, the energy along a less that along c is made of −0.0278 from spin–orbit coupling in second variation with smearing, +0.0012 from removing the smearing and −0.0113 from the dipolar fields between the atoms (without a sample's shape). Half the change in each element's spin–orbit energy is Ti +0.0018, Co −0.0355, Ga +0.0056. That splits what two elements cause together equally between them, and would add up to the first part if second order were exact.", "Orbital moments are means over a site's atoms, projected on orthogonalised (Löwdin) atomic orbitals, in second variation, and positive where parallel to the atom's spin.", "The dipolar part is summed over the spin density of the run without spin–orbit coupling. It leaves out each atom's field on itself, taking an atom to be all the points that lie nearest to it. With touching spheres as the atoms, it would be −0.0104 meV per magnetic atom, in place of −0.0113.", "In its projected form, r²SCAN sees the spin density only along the direction that is being tested, so a tilt of the spins away from that direction has no exchange field. Symmetry lets the spins cant when they lie along some of these directions. The projected form leaves out the energy of that canting, which can exceed the whole anisotropy, and reverse its sign.", "The finest k-mesh has 4,096 points. The directions' energies are summed on it by tetrahedra, which have no smearing but converge more slowly with the k-mesh. The density, the spin and orbital moments and the elements' shares have a Gaussian smearing of 0.1 eV. The PAW data and the cutoff, of 561 eV, are the defaults of the DFT code."]}, "run_times": {"this_property": ["r²SCAN single point (8 atoms, 512 k-points, spin-polarised): 45 s on 4 vCPUs (Intel Xeon).", "NumPy and SciPy, dipolar sum over the spin density: 6 s on 4 vCPUs (Intel Xeon).", "r²SCAN single point with force-theorem magnetic anisotropy, continued from the converged state, 2 runs (8 atoms, 512 k-points, spin-polarised): 96 s and 5.8 min (4,096-point k-mesh for the non-self-consistent bands) on 4 vCPUs (Intel Xeon).", "Together these used 33 vCPU-minutes."]}}